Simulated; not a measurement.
{"material": "amorphous SiO₂/largely crystalline HfO₂ with an oxide layer of 50% Dy and 50% V", "family": "dipole layers between amorphous silica and largely crystalline hafnia", "design": {"dopant": "Dy", "codopant": "V", "share": 50}, "added_cations_1e14_per_cm2": {"Dy": 3.63, "V": 3.63}, "method": "Learned potentials made this structure. NEP89 quenched the two films, and PET-MAD relaxed them, and then, with every mass set to 25 u, melted the middle of the stack at 5000 K, held it at 3200 K for 4.5 ps, cooled it to 1400 K in 9 ps and then to 100 K, and relaxed it. r²SCAN in our DFT code at 500 eV (PAW, Γ point, dipole correction) then relaxed it for up to 12 steps, towards 0.12 eV/Å. Atoms tagged 0 stayed where the potentials put them, and those tagged 2 moved as one body. The undoped stacks' and crystalline oxides' values were calculated beforehand in our DFT code, with the same PAW files. A threshold shift is the vacuum step of a blank, which is the same stack with a layer of HfO₂, less this stack's. The learned potential is poor for open 4f shells, so it melted Y in place of Dy, and only the DFT relaxation tells the two apart. There Dy is trivalent, with its 4f electrons held in the core, so their levels are left out of the gap.", "check_against_measurements": "This method missed its check: for six elements, differences between mean shifts were 0.32 V off, where 0.25 was allowed and predicting no change gives 0.44. That supports a large change's direction, and not its size. The other quantities are unchecked. Measured with Dy alone, in other stacks: about −0.25 V from a 1 nm cap, of which an unknown share reached the interface (Van Elshocht et al., Journal of Vacuum Science and Technology B 27, 209, 2009). No measured shift was compared for V.", "limits": "There is no silicon channel, gate metal or fixed charge, and the layer was put at the interface by hand. The potentials have no explicit long-range electrostatics. PET-MAD's energies favour large dipoles more than r²SCAN's do, so it probably exaggerates differences between layers. The slab's free faces can set its gap. The melt's height is fixed by an assumed volume for each oxide, which the added thickness mostly repeats.", "note": "This is one small glass. Its step scatters from glass to glass by 0.6 to 1.2 V, depending on the layer, so only the mean of many is a prediction. A state's shares are as our DFT code divides it among the atoms, and another division would give other shares.", "caution": "Some of these results are doubtful; see the notes after them.", "zero_of_the_shifts": "The blank only adds HfO₂ to HfO₂, which should shift nothing, yet its vacuum step lies 0.26 ± 0.05 V from that of the stack with no layer, for an unknown cause. So the zero of these shifts is unsure by about that much, and those from the blank were mostly more negative than the measured ones.", "threshold_shift_of_all_cells_V": {"mean": -0.297, "standard_error": 0.083, "cells": 126, "mean_from_the_stack_with_no_layer": -0.037}, "r2SCAN": {"vacuum_step_hafnia_less_silica_eV": -1.587, "slab_gap_eV": 2.35, "highest_filled_state_shares": {"O": 0.95, "Si": 0.01, "Hf": 0.01, "V": 0.02, "Dy": 0.01}, "lowest_empty_state_shares": {"O": 0.24, "Si": 0.01, "Hf": 0.02, "V": 0.72, "Dy": 0.01}, "threshold_shift_V": 0.485, "largest_force_left_eV_per_angstrom": 0.201, "dopants": {"Dy": {"effective_coordination_number": 5.65, "oxygen_bond_angstrom": 2.287, "share_of_its_oxygens_on_Si": 0.26, "share_of_its_oxygens_on_Hf": 0.65}, "V": {"effective_coordination_number": 3.76, "oxygen_bond_angstrom": 1.72, "share_of_its_oxygens_on_Si": 0.31, "share_of_its_oxygens_on_Hf": 0.38}}, "Si_O_Si_bridges": 42, "oxygens_on_one_Si": 12, "O_O_bonds": 0}, "structure_from_the_learned_potentials": {"cell_angstrom": [10.5, 10.5, 30.0], "elements": "O Si O Si O O Si Si O Si O Si O O O O Si O O O O Si Si O O O Si O O O O O Si O O O O Si O O O O Si O O Si Si Si O O O Si O O Si O O O O O O Si Si O O O O O Si Si Si Si O O O O O Hf O Hf O Hf O O O O Hf O O O Hf O O O Hf Hf O O O O O Hf O O O Hf O O O O O Hf Hf Hf Hf Hf Hf O O Hf O O O O Hf Hf O Hf O O Hf O Hf O O O O Hf Hf Hf O O O O O O O V O O O O V O O O V Dy Dy O O O O V O Dy O Dy", "tags": "110001111000001110101000011001101010100010010100000011001001111111111100121211121111221212211211111221221222122112122122212212122222111122121211111111111111111111111111", "positions_angstrom": [[2.377, 7.56, 10.745], [6.74, 3.664, 11.095], [5.775, 4.204, 5.745], [0.482, 7.724, 6.388], [7.397, 4.171, 7.755], [2.632, 3.571, 10.119], [5.517, 9.156, 11.266], [4.481, 2.628, 13.166], [5.645, 2.93, 12.031], [7.151, 4.893, 6.308], [1.87, 5.605, 8.624], [2.647, 4.184, 8.634], [4.549, 8.046, 6.646], [10.038, 4.964, 7.62], [6.993, 2.67, 9.842], [6.295, 5.133, 10.578], [6.331, 6.631, 10.013], [0.224, 9.252, 5.844], [7.711, 7.503, 9.728], [6.677, 8.81, 7.759], [5.793, 9.392, 12.811], [1.114, 0.074, 6.296], [10.056, 5.0, 5.988], [2.691, 8.866, 8.549], [0.391, 0.531, 7.665], [2.013, 5.275, 11.96], [2.029, 3.684, 11.621], [0.072, 7.45, 7.964], [1.223, 1.496, 5.515], [0.075, 6.133, 10.265], [8.746, 1.927, 13.312], [8.544, 4.627, 5.484], [2.675, 9.037, 10.149], [0.797, 4.043, 5.508], [1.454, 10.009, 10.539], [3.434, 2.932, 5.799], [6.652, 9.832, 10.238], [5.918, 7.465, 7.277], [4.088, 4.281, 7.898], [10.306, 6.548, 5.506], [4.609, 3.843, 14.235], [8.363, 1.619, 7.85], [0.286, 5.98, 8.644], [8.16, 4.024, 11.828], [2.669, 10.062, 6.35], [5.949, 4.354, 14.952], [9.507, 0.617, 8.472], [7.537, 9.067, 9.105], [5.611, 6.534, 8.569], [2.092, 7.518, 6.336], [8.942, 9.605, 8.577], [4.738, 3.371, 6.702], [8.977, 1.176, 16.471], [9.874, 1.021, 10.028], [7.131, 2.637, 8.239], [1.788, 3.089, 7.762], [9.597, 4.403, 14.029], [5.706, 2.26, 7.472], [6.842, 6.506, 6.34], [6.95, 5.015, 13.872], [4.037, 9.662, 10.754], [8.348, 4.995, 13.115], [6.496, 6.519, 16.822], [5.473, 7.542, 11.022], [0.506, 3.174, 11.892], [2.999, 2.812, 12.533], [1.641, 6.217, 15.827], [0.385, 0.656, 12.627], [0.071, 0.068, 11.151], [1.283, 6.549, 11.327], [1.808, 2.898, 6.124], [3.081, 8.616, 6.984], [0.65, 3.321, 19.808], [2.01, 9.076, 24.512], [9.27, 3.645, 17.824], [5.511, 9.074, 24.508], [5.781, 8.019, 16.653], [0.371, 7.056, 20.279], [8.837, 2.699, 20.459], [3.761, 2.676, 24.074], [1.953, 5.598, 20.782], [3.916, 1.394, 20.32], [9.553, 9.24, 11.332], [0.227, 8.588, 18.758], [3.764, 4.146, 22.683], [7.263, 4.145, 22.692], [3.702, 6.905, 20.363], [2.019, 6.633, 24.456], [2.173, 8.207, 20.228], [0.26, 4.149, 22.696], [7.26, 2.672, 24.079], [2.757, 8.326, 17.462], [1.979, 0.58, 20.629], [9.01, 6.632, 24.464], [5.296, 4.259, 19.23], [0.126, 1.587, 20.494], [1.247, 3.716, 17.081], [3.652, 5.592, 18.792], [9.449, 8.947, 13.968], [2.014, 3.825, 24.504], [7.265, 1.42, 22.492], [5.758, 9.337, 18.212], [3.769, 6.674, 22.498], [0.253, 1.423, 22.498], [9.412, 5.468, 20.79], [5.513, 5.263, 22.98], [0.258, 9.394, 22.698], [7.264, 6.672, 22.501], [6.336, 2.598, 18.476], [3.759, 9.394, 22.691], [9.009, 3.823, 24.512], [7.099, 1.636, 16.874], [1.952, 4.476, 18.798], [3.762, 7.925, 24.085], [1.919, 9.797, 18.574], [0.26, 7.928, 24.092], [9.011, 5.264, 22.988], [9.094, 8.046, 20.612], [5.512, 1.38, 24.444], [7.261, 7.924, 24.088], [3.76, 1.419, 22.492], [8.97, 0.256, 20.859], [7.263, 9.392, 22.694], [5.512, 6.63, 24.458], [0.226, 1.954, 16.998], [0.259, 2.676, 24.082], [5.58, 0.261, 20.842], [5.512, 0.008, 22.975], [0.263, 6.675, 22.506], [9.009, 9.075, 24.516], [2.009, 0.011, 22.981], [5.508, 3.822, 24.505], [9.011, 9.493, 19.222], [5.833, 0.148, 16.497], [5.188, 8.107, 19.781], [7.525, 8.355, 18.572], [2.009, 1.384, 24.449], [9.009, 0.012, 22.982], [7.034, 1.623, 20.327], [2.014, 5.265, 22.982], [3.891, 10.495, 18.806], [9.007, 1.381, 24.455], [0.251, 5.784, 18.626], [5.351, 5.537, 20.855], [6.696, 3.122, 15.675], [1.552, 0.433, 16.801], [2.682, 8.925, 14.706], [10.164, 2.604, 13.399], [0.436, 8.502, 16.024], [8.075, 6.312, 16.476], [7.513, 4.561, 19.6], [8.554, 6.568, 12.664], [9.507, 8.05, 12.618], [4.519, 1.208, 13.884], [3.453, 3.042, 19.196], [5.461, 2.819, 20.768], [9.139, 4.191, 19.518], [4.857, 9.798, 14.648], [0.803, 10.269, 14.645], [0.609, 7.374, 12.592], [10.499, 0.663, 18.737], [6.192, 5.939, 18.314], [0.475, 2.052, 14.874], [1.962, 7.856, 15.978], [7.33, 0.319, 18.717], [10.052, 5.435, 16.445], [5.522, 5.552, 15.927], [7.18, 6.849, 20.179]]}, "structure_after_r2SCAN": {"cell_angstrom": [10.5, 10.5, 30.0], "elements": "O Si O Si O O Si Si O Si O Si O O O O Si O O O O Si Si O O O Si O O O O O Si O O O O Si O O O O Si O O Si Si Si O O O Si O O Si O O O O O O Si Si O O O O O Si Si Si Si O O O O O Hf O Hf O Hf O O O O Hf O O O Hf O O O Hf Hf O O O O O Hf O O O Hf O O O O O Hf Hf Hf Hf Hf Hf O O Hf O O O O Hf Hf O Hf O O Hf O Hf O O O O Hf Hf Hf O O O O O O O V O O O O V O O O V Dy Dy O O O O V O Dy O Dy", "tags": "110001111000001110101000011001101010100010010100000011001001111111111100121211121111221212211211111221221222122112122122212212122222111122121211111111111111111111111111", "positions_angstrom": [[2.423, 7.598, 10.744], [6.729, 3.717, 11.069], [5.775, 4.204, 5.745], [0.482, 7.724, 6.388], [7.397, 4.171, 7.755], [2.674, 3.582, 10.119], [5.533, 9.233, 11.256], [4.504, 2.866, 13.217], [5.667, 3.028, 12.065], [7.151, 4.893, 6.308], [1.87, 5.605, 8.624], [2.647, 4.184, 8.634], [4.549, 8.046, 6.646], [10.038, 4.964, 7.62], [6.968, 2.692, 9.84], [6.242, 5.177, 10.585], [6.316, 6.67, 10.018], [0.224, 9.252, 5.844], [7.71, 7.511, 9.723], [6.677, 8.81, 7.759], [5.789, 9.554, 12.788], [1.114, 0.074, 6.296], [10.056, 5.0, 5.988], [2.691, 8.866, 8.549], [0.391, 0.531, 7.665], [2.023, 5.315, 11.948], [2.056, 3.729, 11.603], [0.072, 7.45, 7.964], [1.223, 1.496, 5.515], [0.097, 6.174, 10.27], [8.747, 1.976, 13.179], [8.544, 4.627, 5.484], [2.704, 9.073, 10.133], [0.797, 4.043, 5.508], [1.485, 10.05, 10.494], [3.434, 2.932, 5.799], [6.683, 9.869, 10.229], [5.918, 7.465, 7.277], [4.088, 4.281, 7.898], [10.306, 6.548, 5.506], [4.586, 4.218, 14.136], [8.363, 1.619, 7.85], [0.286, 5.98, 8.644], [8.176, 4.1, 11.738], [2.669, 10.062, 6.35], [5.892, 4.865, 14.818], [9.507, 0.617, 8.472], [7.537, 9.067, 9.105], [5.611, 6.534, 8.569], [2.092, 7.518, 6.336], [8.942, 9.605, 8.577], [4.738, 3.371, 6.702], [8.915, 1.865, 16.566], [9.882, 1.046, 10.017], [7.131, 2.637, 8.239], [1.788, 3.089, 7.762], [9.587, 4.498, 13.873], [5.706, 2.26, 7.472], [6.842, 6.506, 6.34], [6.945, 5.303, 13.683], [4.062, 9.716, 10.715], [8.356, 5.125, 12.979], [6.45, 7.142, 16.634], [5.502, 7.613, 11.038], [0.528, 3.201, 11.8], [3.016, 2.92, 12.576], [2.092, 6.454, 16.43], [0.444, 0.664, 12.594], [0.118, 0.108, 11.123], [1.317, 6.598, 11.309], [1.808, 2.898, 6.124], [3.081, 8.616, 6.984], [0.56, 4.176, 19.757], [1.956, 9.899, 24.425], [9.03, 4.674, 17.751], [5.456, 9.896, 24.421], [5.717, 8.64, 16.531], [0.294, 7.799, 20.228], [8.798, 3.409, 20.244], [3.707, 3.499, 23.987], [1.892, 6.388, 20.686], [3.862, 2.147, 20.232], [9.6, 9.274, 11.305], [0.161, 9.284, 18.678], [3.709, 4.969, 22.596], [7.208, 4.967, 22.605], [3.639, 7.633, 20.278], [1.965, 7.456, 24.37], [2.101, 8.988, 20.223], [0.206, 4.972, 22.609], [7.205, 3.494, 23.992], [2.814, 8.882, 17.632], [1.946, 1.335, 20.593], [8.955, 7.455, 24.377], [5.241, 4.997, 19.165], [0.095, 2.398, 20.392], [1.046, 4.147, 17.047], [3.612, 6.299, 18.74], [9.586, 8.997, 13.993], [1.96, 4.647, 24.417], [7.21, 2.242, 22.406], [5.742, 9.998, 18.15], [3.714, 7.497, 22.411], [0.198, 2.246, 22.411], [9.299, 6.314, 20.705], [5.459, 6.086, 22.893], [0.204, 10.217, 22.611], [7.209, 7.495, 22.414], [6.25, 3.296, 18.433], [3.704, 10.217, 22.604], [8.954, 4.646, 24.425], [7.012, 2.264, 16.881], [1.894, 5.182, 18.594], [3.707, 8.748, 23.998], [1.898, 10.451, 18.648], [0.206, 8.75, 24.005], [8.956, 6.087, 22.901], [9.026, 8.848, 20.566], [5.457, 2.203, 24.357], [7.206, 8.747, 24.001], [3.705, 2.242, 22.405], [8.969, 1.043, 20.765], [7.208, 10.214, 22.607], [5.457, 7.453, 24.371], [0.293, 2.327, 16.765], [0.204, 3.499, 23.995], [5.516, 1.034, 20.776], [5.457, 0.831, 22.888], [0.208, 7.498, 22.419], [8.954, 9.898, 24.429], [1.954, 0.834, 22.894], [5.453, 4.645, 24.418], [8.965, 10.228, 19.167], [5.841, 0.728, 16.461], [5.162, 8.804, 19.7], [7.514, 9.049, 18.461], [1.954, 2.207, 24.362], [8.954, 0.834, 22.895], [6.972, 2.402, 20.267], [1.959, 6.088, 22.895], [3.839, 11.218, 18.74], [8.952, 2.204, 24.368], [0.164, 6.518, 18.556], [5.283, 6.321, 20.77], [6.617, 3.734, 15.69], [1.488, 0.701, 16.662], [2.869, 9.107, 14.844], [10.118, 2.74, 13.289], [0.586, 8.484, 16.011], [8.026, 7.046, 16.253], [7.405, 5.29, 19.673], [8.636, 6.68, 12.524], [9.595, 8.137, 12.609], [4.578, 1.502, 14.021], [3.369, 3.765, 19.07], [5.378, 3.583, 20.709], [9.062, 4.991, 19.418], [4.991, 10.051, 14.682], [0.946, 10.346, 14.607], [0.685, 7.437, 12.593], [10.631, 1.375, 18.669], [6.17, 6.568, 18.125], [0.489, 2.166, 14.714], [2.219, 8.116, 16.216], [7.244, 1.009, 18.71], [10.007, 6.243, 16.45], [5.522, 6.204, 15.641], [7.148, 7.546, 20.094]]}, "notes_on_the_results": {"known_limit": "Where our DFT code holds a lanthanide's 4f shell in the core, it uses pslibrary's PAW files with an added f projector. That projector was set by agreement with VASP, so a repeat in VASP isn't wholly independent. "}, "run_times": ["melt and quench of 2 cells with the learned potential PET-MAD, 64 runs (168 atoms): 2,543 to 5,725 s each on 4 vCPUs (AMD EPYC, Intel Xeon).", "r²SCAN relaxation in our DFT code, 128 runs (168 atoms): 115 to 1,198 s each on 16 vCPUs (AMD EPYC, Intel Xeon).", "HSE06 single point in our DFT code, 4 runs (168 atoms): 693 to 1,513 s each on 16 vCPUs (AMD EPYC, Intel Xeon)."]}